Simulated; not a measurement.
{"formula": "ScPtZnAl", "space_group": "F-43m", "property": "Bader charges", "method": {"name": "r²SCAN, with Bader's analysis of the density", "program": "our DFT code", "known_error": "In our tests on over 100 crystals, our DFT code's and VASP's mean charges of an element differed by 0.01 e in the median, and by about 0.3 e at most, in perchlorates, where our DFT code's match a calculation with all the electrons."}, "notes": ["A Bader charge is not an oxidation state: in a salt it's usually smaller, and in an alloy it also counts how the atoms share the space.", "Our own script averages the atoms' charges, and gives any maximum of the density on a bond between two like atoms of a non-metal or metalloid to those atoms.", "Electrons between the atoms, as in an electride, count as an atom's unless the density has a maximum there.", "The values leave out spin–orbit coupling."], "structure": {"cell": {"a": 6.337}, "sites": [["Sc", "4a", 0, 0, 0], ["Pt", "4c", 0.25, 0.25, 0.25], ["Zn", "4d", 0.75, 0.75, 0.75], ["Al", "4b", 0.5, 0.5, 0.5]], "relaxed_in": "r²SCAN", "starting_structure": "a calculated one from the Alexandria database"}, "values": {"mean_charges_e": {"Sc": 1.55, "Pt": -2.55, "Zn": -0.41, "Al": 1.41}, "mean_basin_volumes_Å3": {"Sc": 10.1, "Pt": 28.1, "Zn": 16.3, "Al": 9.2}}, "ground_state": {"method": "r²SCAN", "program": "our DFT code", "energy_above_hull_meV_per_atom": 91, "magnetic_order": "none"}, "run_times": {"this_property": ["Our DFT code, r²SCAN single point with Bader charges (4 atoms, 15×15×15 k-mesh): 19 s on 4 vCPUs (Intel Xeon)."]}}